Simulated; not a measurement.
{"formula": "C22H14Cl2F4N6O2Zn", "space_group": "C2", "property": "spin–orbit splittings at the band edges", "method": {"name": "r²SCAN with spin–orbit coupling", "program": "dft", "known_error": "In our tests on 11 semiconductors with no atom heavier than tellurium, r²SCAN's split-off energies were typically 5% under the measured ones (in Carrier and Wei, arXiv:cond-mat/0403409), while its gaps are usually too narrow, and its spin splittings have had only one test against measurement (Sakano et al., arXiv:1205.3005)."}, "notes": ["The bands, and so the gap, were made self-consistent with spin–orbit coupling, with no atom moved.", "Coordinates of k are in the reciprocal axes of the conventional cell.", "The remaining notes are on the crystal's structure and ground state.", "In a crystal of molecules, the gap in r²SCAN+rVV10 was typically 35 to 45% narrower than by G₀W₀ in our tests."], "structure": {"cell": {"a": 12.998, "b": 5.212, "c": 16.383, "beta": 99.52}, "sites": [["Zn", "2a", 0, -0.0378, 0], ["C", "4c", 0.087, 0.5049, 0.1957], ["C", "4c", 0.0914, 0.3112, 0.1384], ["C", "4c", 0.088, 0.2992, 0.8867], ["C", "4c", 0.0906, 0.4983, 0.8305], ["C", "4c", 0.1092, 0.6726, 0.6012], ["C", "4c", 0.1564, 0.8674, 0.5635], ["C", "4c", 0.1635, 0.4809, 0.6484], ["C", "4c", 0.1848, 0.6262, 0.2408], ["C", "4c", 0.18, 0.1834, 0.3786], ["C", "4c", 0.2276, 0.9884, 0.3395], ["C", "4c", 0.2351, 0.3702, 0.4265], ["O", "4c", 0.228, 0.0571, 0.7684], ["N", "4c", -0.0028, 0.2097, 0.9023], ["N", "4c", 0.0039, 0.5995, 0.7896], ["N", "4c", 0.1618, 0.8197, 0.2908], ["H", "4c", 0.0839, 0.8424, 0.2901], ["H", "4c", 0.1096, 1.0117, 0.5272], ["H", "4c", 0.1232, 0.3316, 0.6761], ["H", "4c", 0.1644, 0.2406, 0.1235], ["H", "4c", 0.1587, 0.2138, 0.9198], ["H", "4c", 0.164, 0.5785, 0.8194], ["H", "4c", 0.1936, 0.5168, 0.4547], ["Cl", "4c", 0.1523, 0.7705, 0.0189], ["F", "4c", 0.004, 0.6685, 0.5911], ["F", "4c", 0.0743, 0.1846, 0.3673]], "relaxed_in": "r²SCAN+rVV10", "starting_structure": "a measured one from the Crystallography Open Database"}, "values": {"r²SCAN_gap_without_the_coupling_eV": 2.49, "r²SCAN_gap_with_the_coupling_eV": 2.48, "valence_top_at": "near k = (0.12, 0.37, 0.46)", "conduction_bottom_at": "Γ", "valence_spin_splitting_meV": 1, "conduction_spin_splitting_meV": 0, "conduction_spin_splitting_coefficient_α_eV_Å": "under 0.05"}, "ground_state": {"method": "r²SCAN+rVV10", "program": "dft", "energy_above_hull_meV_per_atom": 293, "magnetic_order": "none"}, "notes_on_the_results": {"notes": ["Without the coupling, neither edge is a threefold level that lies clear of the other bands, so no split-off energy is given.", "Spins at the valence edge: the band's two branches lie within 1 meV of each other. The edge is a valley away from the k-points at which time reversal makes them meet, so it has no linear coefficient.", "Spins at the conduction edge: the band's two branches lie within 1 meV of each other. Near Γ they have no splitting that is linear in k, or one with a coefficient under 0.05 eV Å.", "The remaining notes are on the crystal's structure and ground state.", "Its volume ends 9% smaller than in the measured structure from which it began. The calculation leaves out thermal and zero-point expansion."]}, "run_times": {"this_property": ["r²SCAN single point, 2 runs (51 atoms): 8 s (25 k-points) and 21 s (80 k-points) on 16 vCPUs (AMD EPYC).", "r²SCAN single point with band energies, 2 runs (51 atoms, 25 k-points): 21 s (bands at 37 k-points) and 27 s (bands at 64 k-points) on 16 vCPUs (AMD EPYC).", "r²SCAN+SOC single point with band energies (51 atoms, 25 k-points, with a search for the band edges over many further k-points): 1.7 min on 16 vCPUs (AMD EPYC).", "Together these used 48 vCPU-minutes."]}}